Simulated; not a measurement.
{"formula": "Ti2(PO4)2(SO4)", "space_group": "Cc", "property": "band gap", "method": {"name": "HSE06, without phonons or spin–orbit coupling, but for the values that name the coupling", "program": "dft"}, "notes": ["HSE06's band edges were sought on its k-mesh, at points where the ground state's bands lie at or near their edges, and where its own levels pointed to a narrower gap. So a place that symmetry doesn't fix is usually taken from those bands, and is only rough.", "Coordinates of k are in the reciprocal axes of the conventional cell."], "structure": {"cell": {"a": 14.789, "b": 8.528, "c": 8.81, "beta": 124.61}, "sites": [["Ti", "4a", 0, 0.2379, 0], ["Ti", "4a", 0.2217, 0.2526, 0.6522], ["P", "4a", 0.1106, 0.0309, 0.8253], ["P", "4a", 0.2507, 0.3929, 0.3306], ["S", "4a", 0.4645, 0.1032, 0.8201], ["O", "4a", 0.0404, 0.1354, 0.8626], ["O", "4a", 0.0285, 0.0678, 0.1553], ["O", "4a", 0.065, 0.3267, 0.4776], ["O", "4a", 0.1443, 0.3214, 0.169], ["O", "4a", 0.1859, 0.0738, 0.4898], ["O", "4a", 0.1778, 0.1346, 0.7841], ["O", "4a", 0.2603, 0.3678, 0.5113], ["O", "4a", 0.2504, 0.4298, 0.8008], ["O", "4a", 0.3486, 0.3174, 0.3429], ["O", "4a", 0.3726, 0.1761, 0.8177], ["O", "4a", 0.4625, 0.0664, 0.3444], ["O", "4a", 0.4525, 0.1305, 0.646]], "relaxed_in": "r²SCAN", "starting_structure": "a calculated one from the Materials Project"}, "values": {"band_gap_eV": 4.38, "gap_type": "indirect", "valence_top_at": "Γ", "conduction_bottom_at": "near k = (0.4, 0, −0.27)", "least_direct_gap_eV": 4.42, "least_direct_gap_at": "Γ", "band_gap_with_spin_orbit_eV": 4.38}, "ground_state": {"method": "r²SCAN", "program": "dft", "energy_above_hull_meV_per_atom": 0, "band_gap_eV": 3.11, "magnetic_order": "none"}, "notes_on_the_results": {"notes": ["At their nearest, the two edges' k-points lie 0.20 Å⁻¹ apart.", "Spin–orbit coupling doesn't change the gap in r²SCAN on this structure, and so is taken not to change HSE06's."], "on_the_method": {"known_error": "In our tests on 35 oxides of early transition metals to which it gave over 4 eV, HSE06's gap was always wider than the measured one, mostly an edge of absorption, by 1.0 eV on average."}}, "run_times": {"this_property": ["HSE06 single point with band energies (34 atoms, 16 k-points, bands at 5 k-points): 82 s on 16 vCPUs (AMD EPYC).", "r²SCAN+SOC single point with band energies (34 atoms, 3×3×3 k-mesh, with a search for the band edges over many further k-points): 95 s on 16 vCPUs (AMD EPYC).", "Together these used 47 vCPU-minutes.", "Of these, the runs added for a study of the band edges with spin–orbit coupling (methods run: r²SCAN+SOC) used 25 vCPU-minutes.", "A calculation may also rest on runs that weren't added for it."]}}